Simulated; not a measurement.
{"formula": "Zn12In", "space_group": "I4/mmm", "property": "optical response and colour of a metal", "method": {"name": "r²SCAN", "program": "dft", "known_error": "In our tests on 21 metals, its reflectance near 633 nm missed the measured one by 4 percentage points in the median, but by 19 to 28 in copper, TiN and AuAl₂, and in an earlier test by 38 in VN."}, "notes": ["The spectrum is that of independent particles, without local fields or spin–orbit coupling. The free electrons' damping isn't calculated, but taken as 0.1 eV. The transitions between bands are smeared by 0.1 eV, and their lifetimes, which would smooth peaks and dips, are left out.", "A reflectance is a flat surface's at normal incidence, and the colour is that of its mirror reflection in daylight. They and ε are means over polarisations. The film is free-standing and has that mean ε, and the sunlight is AM1.5G. The sphere is far smaller than the wavelength, and a value for a range is a mean over photon energy.", "The lowest plasmon is taken as the first energy at which ε₁ rises through zero with an ε₂ under 2, or under 5 if that zero is sharp. The strongest peak of energy loss can lie far higher. Over 8 eV ε₁ often grazes zero, so the plasmon can be many eV wide, and another zero could have counted. Its energy hasn't been tested against measurement."], "structure": {"cell": {"a": 8.68, "c": 5.404}, "sites": [["Zn", "8f", 0.25, 0.25, 0.25], ["Zn", "8i", 0.3483, 0, 0], ["Zn", "8j", 0.2721, 0.5, 0], ["In", "2a", 0, 0, 0]], "relaxed_in": "r²SCAN", "starting_structure": "a calculated one from the Alexandria database"}, "values": {"unscreened_plasma_energy_of_free_electrons_eV": 8.28, "least_unscreened_plasma_energy_over_polarisations_eV": 8.06, "polarisation_of_plasmon_and_onset": "none, as they are those of the mean ε", "lowest_plasmon_eV": 11.64, "interband_onset_eV": null, "reflectance_percent": {"450 nm": 86, "550 nm": 87, "633 nm": 88, "650 nm": 88}, "permittivity_at_633_nm": {"ε1": -42, "ε2": 20}, "interband_ε2": {"0.5 eV": 177, "0.75 eV": 105, "1 eV": 59, "1.25 eV": 63, "1.5 eV": 44, "2 eV": 18, "3 eV": 7.1, "5 eV": 1.6}, "plasmonic_quality_−ε1/ε2_at_633_nm": 2.1, "colour_CIELAB": {"L*": 95, "a*": 0, "b*": 1, "C*": 1}, "sunlight_absorbed_by_an_opaque_piece_percent": 12, "daylight_through_a_10_nm_film_percent": 13, "width_of_hyperbolic_range_eV": 0.0, "absorption_of_a_small_sphere_in_water_um2_per_um3": {"400 to 700 nm": 4.6, "700 to 1350 nm": 1.1}, "mean_interband_ε2_from_800_to_2500_nm": 81}, "ground_state": {"method": "r²SCAN", "program": "dft", "energy_above_hull_meV_per_atom": 70, "magnetic_order": "none"}, "notes_on_the_results": {"notes": ["The free electrons' plasma energy is 8.28 eV (8.1 across c and 8.7 along c). With the transitions between bands, the lowest plasmon lies at 11.64 eV, where the mean ε₁ rises through zero and ε₂, with the free electrons' part, is 0.71.", "The mean ε₂ of the transitions between bands is already over 1 at 0.3 eV, the lowest energy that is looked at, so no onset is given. A clear window, in which it stays under 1 just above the plasmon, is looked for only where the plasmon lies under 5 eV.", "The absorption of a small sphere of it in water has no strong, clear peak between 0.5 and 5 eV, but rises to 72 μm² per μm³ by 5 eV. The sphere's plasmon needs ε₁ near −3.5 and a small ε₂."]}, "run_times": {"this_property": ["r²SCAN single point with independent-particle optics (13 atoms, 320 k-points, 80-point k-mesh for the optics, 144 bands, k·p interpolation between the k-points): 52 s on 4 vCPUs (AMD EPYC)."]}}